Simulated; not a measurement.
{"formula": "Cu3NbSe3S", "space_group": "R3m", "property": "Seebeck coefficient against doping and temperature", "of": {"carriers": "holes"}, "method": {"name": "Boltzmann equation at a constant relaxation time, on r²SCAN's bands with spin–orbit coupling", "program": "The DFT code and BoltzTraP2 26.3.1", "known_error": "In our only tests with gaps over 1 eV in r²SCAN, on three oxides and TiCoSb, whose gaps reach 2.2 eV, it fell short of all 14 measured coefficients, typically by a third."}, "notes": ["BoltzTraP2 interpolated the bands from 165 k-points that symmetry leaves distinct, and misses further points near the edges by about 1 meV.", "Each mass is that of one parabolic band with as many holes and the same conductivity or Seebeck coefficient.", "The values without an axis are for grains of all orientations side by side.", "While one sign of carrier conducts, the coefficient depends on how the relaxation time changes with energy, and not on its length. The second set of values has scattering in proportion to the density of states, which in doped crystals missed measurements by more, nearly always falling short, and sometimes had the wrong sign.", "Doping only moves the Fermi level in the static crystal's bands, which is crude at 10²¹ per cm³. Phonon drag and polarons are left out, and whether the crystal can be so doped or so heated isn't calculated.", "The remaining notes are on the crystal's structure and ground state.", "r²SCAN puts Cu's and Ag's filled d levels too high, so such a compound's gap is typically 0.6 to 1.1 eV too narrow, and can close."], "caution": "Some of these results are doubtful; see the notes after them.", "values": {"net_doping_per_cm3": [1e+18, 1e+19, 1e+20, 1e+21], "seebeck_coefficient_microvolt_per_K": {"300 K": [522, 332, 181, 68], "600 K": [667, 470, 281, 122], "900 K": [736, 538, 343, 165]}, "seebeck_coefficient_with_scattering_by_density_of_states_microvolt_per_K": {"300 K": [399, 210, 79, 22], "600 K": [542, 346, 170, 49], "900 K": [626, 429, 239, 81]}, "seebeck_coefficient_by_axis_microvolt_per_K": {"a": {"300 K": [515, 326, 176, 67], "600 K": [663, 466, 278, 120], "900 K": [733, 535, 340, 164]}, "c": {"300 K": [538, 348, 190, 69], "600 K": [676, 478, 288, 125], "900 K": [741, 544, 348, 168]}}, "conductivity_over_relaxation_time_1e18_per_ohm_m_s": {"300 K": [0.032, 0.32, 3.0, 27], "600 K": [0.028, 0.28, 2.7, 23], "900 K": [0.022, 0.22, 2.2, 19]}, "conductivity_over_relaxation_time_by_axis_1e18_per_ohm_m_s": {"a": {"300 K": [0.034, 0.33, 3.0, 26], "600 K": [0.028, 0.28, 2.7, 23], "900 K": [0.022, 0.22, 2.2, 18]}, "c": {"300 K": [0.029, 0.28, 2.9, 27], "600 K": [0.027, 0.27, 2.7, 24], "900 K": [0.023, 0.23, 2.2, 20]}}, "undoped_seebeck_coefficient_microvolt_per_K": {"900 K": 80}, "undoped_seebeck_coefficient_with_scattering_by_density_of_states_microvolt_per_K": {"900 K": 300}, "undoped_seebeck_coefficient_by_axis_microvolt_per_K": {"a": {"900 K": 48}, "c": {"900 K": 146}}, "undoped_conductivity_over_relaxation_time_1e18_per_ohm_m_s": {"900 K": 0.00079}, "undoped_conductivity_over_relaxation_time_by_axis_1e18_per_ohm_m_s": {"a": {"900 K": 0.0008}, "c": {"900 K": 0.00077}}, "undoped_carriers_of_each_sign_per_cm3": {"900 K": 1.9e+16}, "fermi_level_below_the_valence_band_top_eV": {"300 K": [-0.08, -0.02, 0.06, 0.2], "600 K": [-0.24, -0.12, 0.01, 0.18], "900 K": [-0.44, -0.26, -0.08, 0.13]}, "conductivity_mass_in_electron_masses": {"300 K": [0.88, 0.89, 0.94, 1.1], "600 K": [1.0, 1.0, 1.0, 1.2], "900 K": [1.3, 1.3, 1.3, 1.5]}, "seebeck_mass_in_electron_masses": {"300 K": [1.2, 1.3, 1.8, 2.3], "600 K": [1.9, 1.9, 2.0, 2.3], "900 K": [2.2, 2.2, 2.2, 2.3]}, "highest_power_factor_over_relaxation_time_1e10_W_per_m_K2_s": {"300 K": 13, "600 K": 35, "900 K": 51}, "doping_at_that_power_factor_per_cm3": {"300 K": 4e+20, "600 K": 7e+20, "900 K": 1e+21}, "seebeck_coefficient_at_that_power_factor_microvolt_per_K": {"300 K": 103, "600 K": 142, "900 K": 165}, "gap_of_these_bands_eV": 1.55}, "structure": {"cell": {"a": 7.883, "c": 9.884}, "sites": [["Cu", "9b", 0.1635, 0.8365, 0], ["Nb", "3a", 0, 0, 0.1702], ["Se", "9b", 0.1693, 0.8307, 0.2502], ["S", "3a", 0, 0, 0.9359]], "relaxed_in": "r²SCAN", "starting_structure": "a calculated one from the Open Quantum Materials Database"}, "ground_state": {"method": "r²SCAN", "program": "dft", "energy_above_hull_meV_per_atom": 0, "magnetic_order": "none"}, "notes_on_the_results": {"notes": ["The bands have a gap of 1.55 eV, against a gap of 1.57 eV without spin–orbit coupling.", "Within 0.3 eV of their top, the valence bands have maxima at the zone-boundary point k = (0, 0, 1.5) (one valley) and at the zone-boundary point k = (0, 0, 1.5) (one valley, shared by 2 bands, 0.06 eV lower). Here k is in the reciprocal axes of the conventional cell. Valleys with a barrier of under 15 meV between them count as one.", "The undoped values hang on the gap, and the coefficient above all on the assumption that electrons and holes have the same relaxation time. At 900 K they hold only for a perfect crystal, since a real one's defects can outnumber so few carriers. At 300 and 600 K the gap is too wide for the sums to give them.", "The highest power factor is sought among the dopings of 10¹⁷ to 10²¹ per cm³ that give the coefficient the carriers' own sign, and leave the Fermi level within 0.5 eV of the gap. At 900 K it is still rising at one of those limits."]}, "run_times": {"this_property": ["r²SCAN+SOC single point with band energies, 3 runs (8 atoms, 54 k-points): from 13 s (bands at 25 k-points) to 39 s (bands at 145 k-points) on 16 vCPUs (AMD EPYC), summing to 66 s.", "BoltzTraP2, band interpolation and Boltzmann transport (8 atoms, 20 bands, 165 irreducible k-points): 9 s on 4 vCPUs (AMD EPYC).", "BoltzTraP2, band interpolation and search for valleys (8 atoms, 20 bands, 165 irreducible k-points): 3 s on 4 vCPUs (AMD EPYC).", "Together these used 18 vCPU-minutes."]}}